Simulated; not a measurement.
{"formula": "LaBiO2Te", "space_group": "I4mm", "property": "large polarons", "method": {"name": "r²SCAN, by Fröhlich's model and Feynman's solution of it, from the band masses, the Born charges and the vibrations at Γ", "program": "dft", "known_error": "In our tests on six simple semiconductors and halides, the electrons' coupling lay within 20% of the value that follows from measurements in five (listed by Devreese, arXiv:cond-mat/0004497) and was half of it in CuCl (whose measured phonon we took from memory), and holes, edges of d or f bands and compounds of Pb, Bi or Po weren't tested."}, "notes": ["Spin–orbit coupling is left out. Where an edge is made of the levels of Bi or Te, other than s levels, it can change that carrier's mass severalfold, and the other values change with the mass.", "Masses are in electron masses, at the polar phonons' energy from each band edge, and α is the Fröhlich coupling. The model leaves out short-range forces, which can trap a carrier whatever its α.", "Here k is in the reciprocal vectors of the cell that is given.", "The remaining notes are on the crystal's structure and ground state.", "Without spin–orbit coupling, the gap in r²SCAN of a compound of Pb, Bi or Po can be far wider than the real one, as it is in PbTe and Bi₂Te₃.", "With spin–orbit coupling a gap in r²SCAN is usually too narrow, so it needn't be nearer the real one than the gap without."], "caution": "Some of these results are doubtful; see the notes after them.", "structure": {"cell": {"a": 4.068, "c": 12.886}, "sites": [["La", "2a", 0, 0, 0], ["Bi", "2a", 0, 0, 0.3128], ["O", "4b", 0, 0.5, 0.4005], ["Te", "2a", 0, 0, 0.6516]], "relaxed_in": "r²SCAN", "starting_structure": "a calculated one from the Open Quantum Materials Database"}, "values": {"electron_frohlich_coupling": 1.1, "electron_polaron_binding_meV": 33, "electron_polaron_mass_m_e": 0.27, "hole_frohlich_coupling": 2.49, "hole_polaron_binding_meV": 77, "hole_polaron_mass_m_e": null, "mean_longitudinal_polar_phonon_meV": 30}, "ground_state": {"method": "r²SCAN", "program": "dft", "energy_above_hull_meV_per_atom": 51, "magnetic_order": "none"}, "notes_on_the_results": {"notes": ["ε∞ is 9.16 and ε₀ is 89.4, and 1/ε∞ − 1/ε₀, as a mean over directions, is 0.0969. The longitudinal polar modes that screen most lie between 11 and 59 meV. One mean stands for them only roughly.", "Electrons, at the zone-boundary point k = (0, 0, 1): the conductivity mass is 0.21, and α uses ⟨√m⟩² = 0.24. Summed over the polar modes, α is 1.10, and with a mean phonon of 30 meV the length √(ħ/2mω) is 23.0 Å. The polaron is bound by 33.2 meV, and its mass is 0.27. With the band's anisotropy, the coupling adds to the polaron's mass, to first order, as α = 1.30 would in a round band. By direction and band, the masses run from about 0.15 to 1.0 or more, so one mass stands for them only roughly.", "Holes, at a point near k = (0.45, 0, 1): the conductivity mass is 0.65, and α uses ⟨√m⟩² = 1.2. Summed over the polar modes, α is 2.49, and with a mean phonon of 30 meV the length √(ħ/2mω) is 10.1 Å. The polaron is bound by 76.9 meV, and its mass is 1.6. With the band's anisotropy, the coupling adds to the polaron's mass, to first order, as α = 4.31 would in a round band. By direction and band, the masses run from about 0.22 to 23 or more, so one mass stands for them only roughly. The band is no ellipsoid, and by a rough estimate its warping could change the polaron's mass by over a fifth. So the polaron's mass counts as no value.", "Each band within 0.12 eV of an edge is calculated out to 0.4 Å⁻¹ from it, and interpolated smoothly between the calculated directions. The conductivity mass is from the carriers' mean squared speed in those bands, by Boltzmann's weights. Their kT is set to two fifths of the phonons' energy, so that a parabolic band's current would be carried at that energy.", "For the coupling and the range of masses, a band is taken as a parabola in each direction, which understates α and the polaron's mass where it flattens further out. Where it doesn't reach the phonons' energy, the parabola is fitted where it comes nearest to that, and is rough. In the coupling, a split-off band counts by its Boltzmann factor at 300 K, or is left out if it's over 0.04 eV away and flat in some direction. A polaron's mass is the conductivity mass times the factor that Feynman's whole solution gives for the ellipsoid that best fits its band.", "The stiffness against its softest strain is too small, or too uncertain, to tell whether the structure is mechanically stable.", "With so narrow a calculated gap, ε∞ and a light band's mass can be far off, and the polarons' values with them."]}, "run_times": {"this_property": ["r²SCAN DFPT Γ-point phonons, permittivity and Born charges with their ground state (5 atoms, 243 k-points, 1,125-point k-mesh for the density and further k-points of its own for the field's response): 51 s on 16 vCPUs (Intel Xeon).", "r²SCAN DFPT Γ-point phonons with their ground state (5 atoms, 800 k-points): 33 s on 16 vCPUs (Intel Xeon).", "r²SCAN single point with band energies, 2 runs (5 atoms, 100 k-points): 10 s (bands at 49 k-points) and 13 s (bands at 98 k-points) on 4 vCPUs (Intel Xeon).", "r²SCAN single point with band energies (5 atoms, 100 k-points, bands at 169 k-points): 23 s on 4 vCPUs (Intel Xeon).", "Together these used 25 vCPU-minutes."]}}